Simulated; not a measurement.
{"formula": "Mg5Au", "space_group": "P-62m", "property": "plasma frequency and Fermi velocity", "method": {"name": "r²SCAN", "program": "The DFT code and BoltzTraP2 26.3.1", "known_error": "In our tests on 28 metals, its plasma frequencies missed the measured ones by 13% in the median and were mostly too high, most of all in the magnets Fe and FeSn, at 1.7 and 2.6 times the measured."}, "notes": ["BoltzTraP2 interpolated the bands from 330 irreducible k-points. The sums over the Fermi surface are at 300 K, without spin–orbit coupling. The plasma frequency is Drude's, unscreened. All electrons are taken to have one mean free path λ, which isn't calculated. Correlations that make electrons heavier are left out."], "values": {"plasma_frequency_eV": 5.64, "rms_fermi_velocity_1e5_m_per_s": 9.58, "resistivity_times_mean_free_path_1e-16_ohm_m2": 15.6, "lowest_plasma_frequency_eV": 5.16, "highest_plasma_frequency_eV": 6.49, "resistivity_times_mean_free_path_along_best_axis_1e-16_ohm_m2": 12.6, "resistivity_times_mean_free_path_along_worst_axis_1e-16_ohm_m2": 17.8}, "structure": {"cell": {"a": 5.314, "c": 4.87}, "sites": [["Mg", "2c", "1/3", "2/3", 0], ["Mg", "3g", 0.3164, 0, 0.5], ["Au", "1a", 0, 0, 0]], "relaxed_in": "r²SCAN", "starting_structure": "a calculated one from the Open Quantum Materials Database"}, "ground_state": {"method": "r²SCAN", "program": "dft", "energy_above_hull_meV_per_atom": 67, "magnetic_order": "none"}, "notes_on_the_results": {"notes": ["The plasma frequency is 5.16 eV in the ab plane and 6.49 along c, with a root mean square of 5.64. On their own k-mesh, these sums have 0.26 states per eV and atom at the Fermi level.", "The resistivity times λ is 17.8 × 10⁻¹⁶ Ω m² in the ab plane and 12.6 along c, with a harmonic mean of 15.6."]}, "run_times": {"this_property": ["r²SCAN single point with band energies, 2 runs (6 atoms, 8×8×8 k-mesh): 14 s (bands at 72 k-points) and 16 s (bands at 160 k-points) on 4 vCPUs (AMD EPYC).", "r²SCAN single point with band energies, 3 runs (6 atoms, 8×8×8 k-mesh): from 12 s (bands at 320 k-points) to 17 s (bands at 330 k-points) on 16 vCPUs (Intel Xeon), summing to 46 s.", "BoltzTraP2, band interpolation and Boltzmann transport, 3 runs (6 atoms, 6 bands): from 16 s (330 irreducible k-points) to 17 s (160 irreducible k-points) on 4 vCPUs (AMD EPYC), summing to 50 s.", "Together these used 18 vCPU-minutes."]}}